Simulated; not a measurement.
{"formula": "Ca2GeSe3", "space_group": "Immm", "property": "band gap under pressure", "method": {"name": "r²SCAN+rVV10, from cells of slightly less and more volume with the shape and atoms relaxed, at 0 K", "program": "dft", "known_error": "In our tests of r²SCAN on nine mostly stiff crystals without moments, the gap's dE/d ln V was on average 1.0 eV from the measured one and its dE/dP 7 meV per GPa, though a soft crystal's error per GPa can be many times that."}, "notes": ["The remaining notes are on the crystal's structure and ground state.", "The gap in r²SCAN+rVV10 is typically 20 to 30% too narrow, by our tests."], "caution": "Some of these results are doubtful; see the notes after them.", "structure": {"cell": {"a": 4.121, "b": 5.812, "c": 12.395}, "sites": [["Ca", "4i", 0, 0, 0.3336], ["Ge", "2a", 0, 0, 0], ["Se", "2d", 0.5, 0, 0.5], ["Se", "4j", 0.5, 0, 0.1613]], "relaxed_in": "r²SCAN+rVV10", "starting_structure": "a calculated one from the Alexandria database"}, "values": {"gap_slope_with_pressure_meV_per_GPa": -23.2, "gap_slope_with_log_volume_eV": 1.32, "least_direct_gap_slope_with_log_volume_eV": 0.75, "hydrostatic_bulk_modulus_GPa": 56.8}, "ground_state": {"method": "r²SCAN+rVV10", "program": "dft", "energy_above_hull_meV_per_atom": 68, "band_gap_eV": 1.56, "magnetic_order": "none"}, "notes_on_the_results": {"notes": ["With 2% less and more volume (steps of 0.02 in ln V), and the shape and atoms relaxed, the pressure changes by +1.18 and −1.09 GPa, which is a bulk modulus of 56.8 GPa. Each 1% of volume changes a by 0.34%, b by 0.33% and c by 0.32%.", "The r²SCAN+rVV10 gap changes by −28 meV when squeezed and by +25 meV when stretched, so dE/d ln V is 1.32 eV and dE/dP is −23.2 meV per GPa.", "The least direct gap changes by −16 meV when squeezed and by +14 meV when stretched, so its dE/d ln V is 0.75 eV and its dE/dP is −13.1 meV per GPa.", "A slope of under 1 eV in the volume is within the method's error, so even its sign is unsure."]}, "run_times": {"this_property": ["r²SCAN+rVV10 relaxation in a fixed cell, 6 runs (6 atoms, 243 k-points): from 6 s (1 step) to 9 s (3 steps) on 16 vCPUs (AMD EPYC), summing to 45 s.", "r²SCAN+rVV10 single point with band energies, 3 runs (6 atoms, 64 k-points, bands at 61 k-points): 10 to 11 s each on 4 vCPUs (AMD EPYC), summing to 32 s.", "Together these used 14 vCPU-minutes."]}}